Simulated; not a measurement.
{"conductor": "Os (hcp)", "boundary": "(31-43) twin boundary", "disorientation_deg": 56, "series": ["The resistance of grain boundaries in Os (hcp): twins by 180° about the boundary's normal", "The resistance of the (31-43) twin boundary in hcp conductors"], "method": "Landauer transmission at zero bias between two semi-infinite perfect crystals, from plane-wave PAW DFT in our DFT code, in r²SCAN, PBEsol, LAK (the meta-GGA of Lebeda, Aschebrock and Kümmel) and PBEsol+SOC (with spin–orbit coupling), all on one structure. The junction's potential comes from a slab of 160 atoms, with about 15 Å or more of each crystal, k-points that span 38 Å or more, a Gaussian smearing of 0.1 eV and no search for lower electronic states. Each crystal's potential comes from a bulk run of its own. The plane waves fade out smoothly around 540 eV in r²SCAN, 330 eV in PBEsol, 570 eV in LAK and 330 eV in PBEsol+SOC. The conductance per area, G, is averaged over the electrons' energies at 300 K, with the atoms at rest, and is summed over 357 inequivalent k-points in r²SCAN, which the program refined. With G₁ and G₂ the perfect crystals' ballistic conductances, the specific resistance is 1/G − (1/G₁ + 1/G₂)/2, a formula that takes the arriving electrons' directions to be randomised. 1 fΩ m² is 10⁻¹⁵ Ω m². In r²SCAN, PBEsol, LAK and PBEsol+SOC we left out the program's second self-consistent run, at 300 K and on refined k-points.", "structure_found_by": "The clean boundary is flat, ordered and at 0 K. 1,072 trials on interatomic potentials, ranked by the learned potential PET-MAD, proposed its forms. r²SCAN relaxed the best in a periodic bicrystal, whose boundaries are about 12 Å apart, and this is the lowest that ended soundly, or the simplest that ties with it. It was then set between two perfect crystals at r²SCAN's lattice, which were held at the offset of that bicrystal's grains, and r²SCAN relaxed the 18 Å between them again, in a slab with about 7 Å or more of each.", "tests": "On 15 ordered grain boundaries in 11 conductors, 25 Å of each crystal in the slab changed the resistance by at most 0.5%. Relaxing a region about 10 Å thicker around each of those boundaries changed its resistance by at most 2%. As a second code, SIESTA with TBtrans repeated 200 of our smaller ordered boundaries in PBEsol, on the same structures and by the same formula. Of those, 95 had a guest, and 183 were drawn at random. It gave no result on 2 more. Our DFT code's whole resistance differed from SIESTA's by a median 1.3%, and by at most 20%.", "lab_check": "This method missed its lab check. As a share of what measured polycrystals show for each boundary crossed, which is itself uncertain by up to twofold, the median resistance of clean coincidence boundaries was about 90% in Al, 20% in Cu and 20% in Ni. Against less certain measurements it was about 50% in Au and 80% in Mo. Aluminium's coherent twin resisted 9 times as much as in its one measurement, in each of two programs. Earlier studies by this method missed too, as real boundaries in bulk metals resisted more than the calculated ones.", "results": {"r²SCAN": {"specific_resistance_fOhm_m2": 0.929, "conductance_per_fOhm_m2": 0.592, "perfect_crystal's_ballistic_conductance_per_fOhm_m2": 1.31, "percent_of_channels_reflected": 55.0, "program's_estimate_of_the_k_sum's_error_in_the_conductance_percent": 0.8}, "PBEsol": {"specific_resistance_fOhm_m2": 0.912, "conductance_per_fOhm_m2": 0.5996, "perfect_crystal's_ballistic_conductance_per_fOhm_m2": 1.32, "percent_of_channels_reflected": 54.7, "program's_estimate_of_the_k_sum's_error_in_the_conductance_percent": 0.8}, "LAK": {"specific_resistance_fOhm_m2": 0.993, "conductance_per_fOhm_m2": 0.5613, "perfect_crystal's_ballistic_conductance_per_fOhm_m2": 1.27, "percent_of_channels_reflected": 55.7, "program's_estimate_of_the_k_sum's_error_in_the_conductance_percent": 0.8}, "PBEsol+SOC": {"specific_resistance_fOhm_m2": 0.966, "conductance_per_fOhm_m2": 0.5672, "perfect_crystal's_ballistic_conductance_per_fOhm_m2": 1.25, "percent_of_channels_reflected": 54.8, "program's_estimate_of_the_k_sum's_error_in_the_conductance_percent": 0.7}}, "range_across_methods_as_percent_of_their_mean": 8.5, "resistivity_that_one_such_boundary_across_a_line_every_10_nm_would_add_uOhm_cm": {"r²SCAN": 9.29, "PBEsol": 9.12, "LAK": 9.93, "PBEsol+SOC": 9.66}, "copper_calculated_likewise": {"boundary": "Σ5 (210)[001] symmetric tilt boundary", "specific_resistance_fOhm_m2": {"r²SCAN": 0.142, "PBEsol": 0.14, "LAK": 0.146}, "this_boundary's_over_that": {"r²SCAN": 6.5, "PBEsol": 6.5, "LAK": 6.8}}, "the_boundary": {"about": "In r²SCAN, for the clean boundary in the periodic bicrystal. A bond joins atoms within 3.28 Å. An atom is disturbed if its neighbours lie, as a root mean square, over a tenth of the shortest bond from their places in either grain.", "lattice_constants_A": [2.738, 2.738, 4.318], "energy_J_m2": 2.638, "excess_volume_A3_per_A2": 0.33, "repeat's_area_A2": 46.9, "the_boundary's_plane_is": "no mirror or glide plane", "disturbed_atoms_per_nm2": 27.7, "net_bonds_missing_per_nm2": 17.1, "shortest_distances_A": {"bicrystal": {"Os–Os": 2.34}, "bulk": {"Os–Os": 2.68}}}, "its_electrons": {"method": "r²SCAN", "percent_reflected_at_0.15_eV_below_the_Fermi_level_at_it_and_0.15_eV_above": [54, 55, 56], "least_and_most_Bader_charge_e": {"between_the_crystals": {"Os": [-0.06, 0.04]}, "in_the_lower_crystal": {"Os": 0.0}}}, "structure": {"repeat_in_the_plane_A": [[5.1125, 0.0, 0.0], [1.4467, 9.1662, 0.0]], "lower_crystal": {"fills_the_heights_below_A": 3.058, "vectors_A": [[5.1125, 0.0, 0.0], [1.4467, 9.1662, 0.0], [-0.7332, 2.5693, 0.5982]], "atoms_A": [["Os", 3.862, 0.274, 6.298], ["Os", 6.419, -0.34, 5.8]]}, "atoms_between_A": [["Os", 5.308, 5.763, 3.311], ["Os", 2.018, 7.72, 3.407], ["Os", 4.573, 8.33, 3.91], ["Os", 4.955, 1.118, 4.005], ["Os", 2.399, 1.728, 4.499], ["Os", 4.221, 3.692, 4.604], ["Os", 1.665, 4.311, 5.108], ["Os", 3.483, 6.263, 5.204], ["Os", 6.04, 6.868, 5.698], ["Os", 2.75, 8.825, 5.809], ["Os", 3.858, 0.27, 6.298], ["Os", 0.578, 2.223, 6.381], ["Os", 3.145, 2.843, 6.888], ["Os", 4.941, 4.816, 7.006], ["Os", 2.379, 5.432, 7.496], ["Os", 4.222, 7.354, 7.594], ["Os", 1.673, 7.976, 8.128], ["Os", 2.039, 0.781, 8.213], ["Os", 4.586, 1.393, 8.671], ["Os", 1.32, 3.342, 8.702], ["Os", 3.882, 3.941, 9.309], ["Os", 5.665, 5.921, 9.469], ["Os", 3.132, 6.522, 9.945], ["Os", 4.968, 8.471, 9.959], ["Os", 2.395, 9.047, 10.487], ["Os", 2.734, 1.904, 10.581], ["Os", 5.34, 2.516, 10.953], ["Os", 2.026, 4.444, 11.028], ["Os", 4.609, 5.041, 11.964], ["Os", 1.315, 7.044, 12.056], ["Os", 4.181, 0.463, 12.201], ["Os", 3.865, 7.72, 12.21], ["Os", 2.005, 4.539, 13.368], ["Os", 5.248, 2.623, 13.401], ["Os", 2.677, 1.968, 13.786], ["Os", 2.358, 9.085, 13.912], ["Os", 4.9, 8.527, 14.448], ["Os", 3.073, 6.61, 14.5], ["Os", 5.613, 5.973, 14.935], ["Os", 3.805, 3.985, 15.121], ["Os", 1.243, 3.407, 15.66], ["Os", 4.54, 1.457, 15.704], ["Os", 1.986, 0.842, 16.163], ["Os", 1.621, 8.028, 16.253], ["Os", 4.174, 7.424, 16.818], ["Os", 2.325, 5.49, 16.893], ["Os", 4.889, 4.886, 17.384], ["Os", 3.089, 2.915, 17.488], ["Os", 0.522, 2.287, 18.001], ["Os", 3.797, 0.343, 18.094], ["Os", 2.693, 8.893, 18.577], ["Os", 5.987, 6.936, 18.698], ["Os", 3.426, 6.324, 19.19], ["Os", 1.607, 4.373, 19.284], ["Os", 4.163, 3.754, 19.785], ["Os", 2.34, 1.79, 19.89], ["Os", 4.898, 1.185, 20.384], ["Os", 4.518, 8.395, 20.478], ["Os", 1.963, 7.786, 20.984], ["Os", 5.252, 5.827, 21.079]], "upper_crystal": {"fills_the_heights_above_A": 21.331, "vectors_A": [[-5.1125, 0.0, 0.0], [-1.4467, -9.1662, 0.0], [0.7332, -2.5693, 0.5982]], "atoms_A": [["Os", 2.697, 8.892, 18.59], ["Os", 0.141, 9.506, 18.091]]}}, "run_times": ["r²SCAN relaxation between two leads, in our DFT code (108 atoms): 24 s on one H100.", "r²SCAN transmission in our DFT code (160 atoms): 175 s on one H100.", "PBEsol transmission in our DFT code (160 atoms): 168 s on one H100.", "LAK transmission in our DFT code (160 atoms): 164 s on one H100.", "PBEsol+SOC transmission in our DFT code (160 atoms): 653 s on one H100."]}